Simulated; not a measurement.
{"formula": "CaNi2", "space_group": "Fd-3m", "property": "surface energy and work function", "of": {"face": "(1 1 1)", "termination": "half a plane of Ni, with Ca at 0.51 Å beneath it as cut"}, "method": {"name": "r²SCAN on a slab", "program": "dft", "known_error": "In our r²SCAN tests on four faces of Fe and Ni, work functions were 0.25 to 1.0 eV too low, and Fe's mean surface energy matched measurement; other magnets' are untested."}, "notes": ["Those differ slightly, which adds to the error of any difference between the runs, and can by itself fail a check.", "The slab was started in the crystal's magnetic order, and no other was tried at the face.", "The surface stress is rough: in our test on one face of a metal, it went from 0.8 to 1.9 N/m with the mesh and the thickness.", "The cut leaves half of one plane on each side, and a face that ends in a whole plane can have very different values.", "The cut breaks 41.0 Ca–Ni (2.95 Å), 13.7 Ca–Ca (3.08 Å) and 13.7 Ni–Ni (2.52 Å) bonds per nm², for the two new faces together.", "The slab is bare and stoichiometric. A learned potential (PET-OMat) chose its cut and starting positions, from which r²SCAN relaxed it. A reconstruction may have been missed, and no other thickness was tried."], "caution": "The crystal's structure or ground state is in some doubt; see the notes after the results.", "values": {"surface_energy_J_per_m2": 1.18, "work_function_eV": 2.7, "tensile_surface_stress_averaged_over_directions_N_per_m": 2.5, "outer_atoms_move_out_from_slab_middle_A": {"Ni": -0.33}}, "structure": {"origin_choice": 2, "cell": {"a": 7.12}, "sites": [["Ca", "8a", 0.125, 0.125, 0.125], ["Ni", "16d", 0.5, 0.5, 0.5]], "relaxed_in": "r²SCAN", "starting_structure": "a calculated one from the Materials Project", "slab": {"atoms": 36, "thickness_A": 12.3, "surface_cell": {"a": 5.03, "b": 8.72, "gamma": 90.0}}}, "ground_state": {"method": "r²SCAN", "program": "dft", "energy_above_hull_meV_per_atom": 0, "magnetic_order": "ferromagnetic", "kind_of_order_is_decided_in_this_method": false}, "notes_on_the_results": {"notes": ["Another cut of this face gives 1.21 J/m², as the mean of its two sides.", "The remaining notes are on the crystal's structure and ground state.", "The magnetic order is undecided, since the lowest states are too close to rank with confidence. DFT often gives a metal weak moments that the real one lacks, so this one's may not be real."]}, "run_times": {"this_property": ["The learned potential PET-OMat, first guess at the structure, which DFT may not use (6 atoms): 8 s on 4 vCPUs (AMD EPYC).", "The learned potential PET-OMat, screening and relaxations of candidate slabs, 3 runs (at most 96 atoms): from 34 s (1 face) to 2.5 min (7 faces) on 16 vCPUs (Intel Xeon), summing to 3.7 min.", "r²SCAN relaxation in a fixed cell, 7 runs (spin-polarised, cell with vacuum, 4 steps): from 33 s (18 atoms, 64 k-points) to 3.8 min (30 atoms, 48 k-points) on 16 vCPUs (AMD EPYC), summing to 14 min.", "r²SCAN single point, 9 runs (spin-polarised): from 47 s (18 atoms, 121 k-points, cell with vacuum) to 3.3 min (30 atoms, 88 k-points, cell with vacuum) on 16 vCPUs (AMD EPYC), summing to 15 min.", "r²SCAN single point, 3 runs (6 atoms, spin-polarised): from 77 s (1,936 k-points) to 2.9 min (2,288 k-points) on 4 vCPUs (AMD EPYC), summing to 5.8 min.", "r²SCAN single point (36 atoms, 77 k-points, spin-polarised, cell with vacuum): 6.8 min on 16 vCPUs (AMD EPYC).", "Together these used 11 vCPU-hours.", "These runs were for 7 cuts of its faces together."]}}